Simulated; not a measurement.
{"formula": "VO2", "space_group": "P2_1/c", "property": "electric field gradients and quadrupole couplings", "method": {"name": "r²SCAN+U (U = 1 eV on V)", "program": "dft", "known_error": "In our tests on 74 crystals, none a known magnet or with a U, 83 quadrupole couplings lay typically 10% from the measured ones, but small ones can be far off, and in four salts with nearly degenerate d orbitals Fe's Mössbauer splittings were mostly 1.6 to 3 times too large."}, "notes": ["The gradients are for atoms at rest. Vzz is the tensor's principal value of largest size. A coupling is the size of eQVzz/h, for the isotope's tabulated quadrupole moment Q (Stone, IAEA, INDC(NDS)-0833, 2021). A site's number counts its element's sites in the structure's order.", "The gradients are those of the magnetic state, whose order, uneven filling of the orbitals or slight distortion can give a site a gradient or an asymmetry that the structure's symmetry forbids. Where it makes a site's atoms differ, the largest is given. An NQR line leaves out the hyperfine field of that order, which would split it.", "The remaining notes are on the crystal's structure and ground state.", "A crystal with this formula and space group has been made, but this one began from another, predicted structure, and needn't have the same arrangement of atoms.", "r²SCAN+U can choose the wrong magnetic order, or give one to a crystal that really has none.", "A U can give moments to a compound with one d electron that really has none, as it does the metal SrVO₃, and VO₂, whose ions really pair."], "caution": "Some of these results are doubtful; see the notes after them.", "values": {"sites": {"V1": {"Vzz_1e21_V_per_m2": 6.37, "asymmetry": 0.19, "Vzz_axis": "towards a neighbouring O", "isotope": "51V", "quadrupole_coupling_size_MHz": 8.02, "highest_NQR_line_MHz": 1.71}, "V2": {"Vzz_1e21_V_per_m2": 2.48, "asymmetry": 0.92, "Vzz_axis": "at 36° to its shortest bond (to O)", "isotope": "51V", "quadrupole_coupling_size_MHz": 3.11, "highest_NQR_line_MHz": 0.606}, "O1": {"Vzz_1e21_V_per_m2": -3.11, "asymmetry": 0.94, "isotope": "17O", "quadrupole_coupling_size_MHz": 1.93, "highest_NQR_line_MHz": 0.514}, "O2": {"Vzz_1e21_V_per_m2": 2.93, "asymmetry": 0.63, "isotope": "17O", "quadrupole_coupling_size_MHz": 1.81, "highest_NQR_line_MHz": 0.51}, "O3": {"Vzz_1e21_V_per_m2": 2.93, "asymmetry": 0.75, "isotope": "17O", "quadrupole_coupling_size_MHz": 1.82, "highest_NQR_line_MHz": 0.501}, "O4": {"Vzz_1e21_V_per_m2": 2.74, "asymmetry": 0.53, "isotope": "17O", "quadrupole_coupling_size_MHz": 1.69, "highest_NQR_line_MHz": 0.484}}}, "structure": {"cell": {"a": 5.386, "b": 5.062, "c": 9.061, "beta": 90.24}, "sites": [["V", "4e", 0.0936, 0.1467, 0.1247], ["V", "4e", 0.394, 0.6305, 0.1325], ["O", "4e", 0.1115, 0.0384, 0.7302], ["O", "4e", 0.1457, 0.6876, 0.5033], ["O", "4e", 0.3475, 0.1701, 0.5133], ["O", "4e", 0.389, 0.546, 0.7246]], "relaxed_in": "r²SCAN+U (U = 1 eV on V)", "starting_structure": "a calculated one from the Materials Project"}, "ground_state": {"method": "r²SCAN+U", "program": "dft", "energy_above_hull_meV_per_atom": 25, "magnetic_order": "ferromagnetic"}, "notes_on_the_results": {"notes": ["By Löwdin's projections, V1's d orbitals hold 3.18 electrons, and dxy + dx²−y² − (dxz + dyz)/2 − dz² is +0.47, with z along the axis of Vzz; V2's d orbitals hold 3.13 electrons, and dxy + dx²−y² − (dxz + dyz)/2 − dz² is +0.33, with z along the axis of Vzz. These counts move charge from anions to cations, so they compare only between sites with like neighbours, and to about 0.03 electron. A positive imbalance makes Vzz more positive, but uneven p orbitals, which aren't counted, often outweigh it.", "Where the asymmetry is near 1, Vzz's sign and axis say little.", "The remaining notes are on the crystal's structure and ground state.", "The crystal lies 25 meV per atom above another structure of this formula, one from our own calculations in space group P2_1/c too but with its atoms arranged differently.", "Another structure of this formula, a measured one (COD 3000344) in space group P2_1/c too but with its atoms arranged differently, lies 16 meV per atom below the crystal.", "The electrons with a U may settle in several states, and this is the lowest that a search found in this cell."]}, "run_times": {"this_property": ["r²SCAN+U single point with electric field gradients (24 atoms, 160 k-points, spin-polarised): 35 s on 16 vCPUs (AMD EPYC).", "r²SCAN+U single point (24 atoms, 160 k-points, spin-polarised): 40 s on 16 vCPUs (AMD EPYC).", "Together these used 20 vCPU-minutes."]}}